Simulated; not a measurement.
{"formula": "Zr2V2C3", "space_group": "C2/m", "property": "Bader charges", "method": {"name": "r²SCAN, with Bader's analysis of the density", "program": "our DFT code", "known_error": "In our tests on over 100 crystals, our DFT code's and VASP's mean charges of an element differed by 0.01 e in the median, and by about 0.3 e at most, in perchlorates, where our DFT code's match a calculation with all the electrons."}, "notes": ["Sites are numbered by element in the order of the structure's list, and are given only where an element's atoms differ by 0.05 e or more.", "A Bader charge is not an oxidation state: in a salt it's usually smaller, and in an alloy it also counts how the atoms share the space.", "Our own script averages the atoms' charges, and gives any maximum of the density on a bond between two like atoms of a non-metal or metalloid to those atoms.", "Electrons between the atoms, as in an electride, count as an atom's unless the density has a maximum there."], "structure": {"cell": {"a": 10.892, "b": 3.213, "c": 5.299, "beta": 110.07}, "sites": [["Zr", "4i", 0.3818, 0, 0.6889], ["V", "4i", 0.1468, 0, 0.8562], ["C", "2a", 0, 0, 0], ["C", "4i", 0.2669, 0, 0.2441]], "relaxed_in": "r²SCAN", "starting_structure": "a calculated one from the Open Quantum Materials Database"}, "values": {"mean_charges_e": {"Zr": 1.75, "V": 1.22, "C": -1.98}, "charges_of_unlike_sites_e": {"C1": -2.03, "C2": -1.95}, "mean_basin_volumes_Å3": {"Zr": 13.3, "V": 10.5, "C": 13.2}}, "ground_state": {"method": "r²SCAN", "program": "our DFT code", "energy_above_hull_meV_per_atom": 82, "magnetic_order": "none"}, "notes_on_the_results": {"notes": ["The remaining notes are on the crystal's structure and ground state.", "Another structure of this formula, one from Alexandria in space group C2/m too but with its atoms arranged differently, lies 78 meV per atom below the crystal."]}, "run_times": {"this_property": ["Our DFT code, r²SCAN single point with Bader charges (7 atoms, 1,024 k-points): 34 s on 4 vCPUs (AMD EPYC)."]}}